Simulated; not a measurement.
{"material": "amorphous SiO₂/largely crystalline HfO₂ with an oxide layer of 75% Y and 25% Gd", "family": "dipole layers between amorphous silica and largely crystalline hafnia", "design": {"dopant": "Y", "codopant": "Gd", "share": 25}, "added_cations_1e14_per_cm2": {"Gd": 1.81, "Y": 5.44}, "method": "Learned potentials made this structure. NEP89 quenched the two films, and PET-MAD relaxed them, and then, with every mass set to 25 u, melted the middle of the stack at 5000 K, held it at 3200 K for 4.5 ps, cooled it to 1400 K in 9 ps and then to 100 K, and relaxed it. r²SCAN in VASP at 420 eV (PAW, Γ point, dipole correction) then relaxed it for up to 12 steps, towards 0.12 eV/Å. Atoms tagged 0 stayed where the potentials put them, and those tagged 2 moved as one body. A threshold shift is the vacuum step of a blank, which is the same stack with a layer of HfO₂, less this stack's. The learned potential is poor for open 4f shells, so it melted Y in place of Gd, and only the DFT relaxation tells the two apart. There Gd is trivalent, with its 4f electrons held in the core, so their levels are left out of the gap. Our DFT code has no PAW file of Eu, Gd or Yb with 4f in the core, so VASP calculated these cells. The undoped ones are our DFT code's.", "check_against_measurements": "This method missed its check: for six elements, differences between mean shifts were 0.32 V off, where 0.25 was allowed and predicting no change gives 0.44. That supports a large change's direction, and not its size. The other quantities are unchecked. Measured with Gd alone, in other stacks: about −0.35 V from a cap of unknown dose, though +0.11 V without the gate's silicon overlayer (Caraveo-Frescas et al., Applied Physics Letters, 2012). Measured with Y alone, in other stacks: −0.14 V for 0.1 nm of its oxide, and −0.22 V for 0.7 nm (Zheng et al., IEEE Transactions on Electron Devices, 2022).", "limits": "There is no silicon channel, gate metal or fixed charge, and the layer was put at the interface by hand. The potentials have no explicit long-range electrostatics. PET-MAD's energies favour large dipoles more than r²SCAN's do, so it probably exaggerates differences between layers. The slab's free faces can set its gap. The melt's height is fixed by an assumed volume for each oxide, which the added thickness mostly repeats.", "note": "This is one small glass. Its step scatters from glass to glass by 0.6 to 1.2 V, depending on the layer, so only the mean of many is a prediction. A state's shares are of its weight inside VASP's PAW spheres, and another division would give other shares.", "zero_of_the_shifts": "The blank only adds HfO₂ to HfO₂, which should shift nothing, yet its vacuum step lies 0.26 ± 0.05 V from that of the stack with no layer, for an unknown cause. So the zero of these shifts is unsure by about that much, and those from the blank were mostly more negative than the measured ones.", "threshold_shift_of_all_cells_V": {"mean": -0.417, "standard_error": 0.066, "cells": 128, "mean_from_the_stack_with_no_layer": -0.152}, "r2SCAN": {"vacuum_step_hafnia_less_silica_eV": -1.019, "slab_gap_eV": 4.331, "highest_filled_state_shares": {"Si": 0.0, "O": 0.9, "Hf": 0.05, "Y": 0.05, "Gd": 0.0}, "lowest_empty_state_shares": {"Si": 0.0, "O": 0.13, "Hf": 0.85, "Y": 0.02, "Gd": 0.0}, "threshold_shift_V": -0.822, "largest_force_left_eV_per_angstrom": 0.097, "dopants": {"Gd": {"effective_coordination_number": 6.27, "oxygen_bond_angstrom": 2.359, "share_of_its_oxygens_on_Si": 0.42, "share_of_its_oxygens_on_Hf": 0.83}, "Y": {"effective_coordination_number": 5.44, "oxygen_bond_angstrom": 2.263, "share_of_its_oxygens_on_Si": 0.44, "share_of_its_oxygens_on_Hf": 0.59}}, "Si_O_Si_bridges": 41, "oxygens_on_one_Si": 14, "O_O_bonds": 0}, "structure_from_the_learned_potentials": {"cell_angstrom": [10.5, 10.5, 29.0], "elements": "Si O O O O Si Si O O O Si O Si O O Si Si O Si Si O O O O O O O Si O O Si O O O O O O O Si O Si Si O O Si O Si O O O O Si O O O O Si O O O Si O O Si O O Si O O Si Si Si O O O O Hf O O Hf Hf O O O O O Hf O O O O O Hf O O O Hf O O O O O O Hf O O Hf Hf Hf O O O O O Hf O O Hf Hf Hf O O Hf O O Hf O O O O Hf Hf O O Hf O Hf O Hf Hf O Hf Hf O O O Y O O Gd O O O Y O O Y Y Y O O Y Gd O", "tags": "11111010010010001101010101001101001111001001101010010010000111100101101111211121121112111212112221221111212212122111111222222121212211222212222211111111111111111111", "positions_angstrom": [[4.312, 6.398, 11.394], [7.237, 9.417, 12.214], [1.213, 8.217, 11.757], [8.089, 3.114, 10.895], [5.373, 7.367, 12.046], [1.683, 9.349, 5.959], [9.221, 6.695, 9.694], [3.358, 4.165, 8.554], [4.925, 0.256, 5.716], [8.587, 7.914, 10.529], [9.61, 0.079, 6.143], [5.833, 0.377, 8.183], [4.895, 3.301, 10.698], [0.012, 7.313, 8.835], [5.95, 8.423, 5.387], [5.747, 9.278, 8.453], [7.333, 2.232, 9.802], [4.842, 4.868, 11.107], [7.364, 8.308, 6.231], [5.266, 0.661, 16.296], [2.105, 6.207, 7.802], [8.528, 4.24, 13.127], [8.967, 1.576, 5.965], [9.424, 8.286, 15.907], [4.511, 8.769, 7.508], [5.635, 9.145, 10.035], [7.072, 8.589, 7.814], [4.584, 9.181, 5.914], [5.975, 3.072, 9.503], [1.756, 0.22, 12.348], [1.116, 0.447, 8.264], [6.294, 10.31, 15.382], [8.209, 4.13, 6.655], [3.106, 8.949, 5.236], [1.451, 7.913, 17.515], [0.791, 5.6, 12.634], [6.959, 0.843, 10.54], [5.299, 2.646, 12.127], [8.014, 2.541, 6.887], [8.266, 6.064, 8.556], [8.704, 8.781, 11.885], [0.682, 6.831, 7.43], [0.907, 7.991, 6.352], [9.8, 9.932, 11.616], [6.12, 10.145, 11.235], [1.533, 2.036, 8.249], [8.652, 7.422, 14.716], [8.243, 2.182, 8.459], [1.528, 4.997, 10.144], [2.145, 10.183, 7.271], [6.48, 2.259, 6.479], [0.913, 9.826, 11.352], [10.131, 0.107, 7.701], [10.202, 5.732, 6.774], [3.74, 0.221, 15.953], [7.892, 6.78, 6.062], [8.597, 5.654, 7.006], [3.987, 2.076, 7.289], [8.492, 9.428, 5.823], [9.317, 5.496, 10.787], [1.292, 4.39, 11.622], [2.551, 3.687, 12.288], [3.6, 6.601, 9.906], [5.31, 1.259, 6.92], [0.48, 10.253, 5.265], [3.615, 2.32, 10.095], [3.064, 2.584, 8.487], [1.21, 10.299, 9.781], [3.076, 6.476, 12.516], [2.675, 5.5, 9.122], [1.565, 7.049, 12.828], [9.099, 4.11, 11.611], [7.199, 2.358, 18.915], [6.988, 4.916, 15.847], [2.034, 9.236, 21.951], [0.161, 0.038, 20.067], [5.407, 6.127, 16.095], [0.849, 4.719, 15.909], [9.032, 9.236, 21.949], [5.499, 1.056, 19.621], [2.047, 6.772, 19.674], [3.784, 8.91, 23.763], [9.354, 5.99, 14.958], [7.777, 2.633, 15.211], [1.673, 0.012, 17.764], [2.029, 1.264, 21.749], [0.31, 4.148, 18.216], [5.477, 2.252, 16.515], [5.605, 4.862, 18.079], [5.533, 3.984, 21.949], [4.126, 2.489, 19.249], [9.034, 3.988, 21.952], [5.525, 6.416, 19.472], [3.706, 5.084, 16.413], [3.782, 1.217, 23.703], [0.282, 6.469, 23.714], [3.784, 10.349, 22.233], [6.028, 7.449, 17.791], [7.283, 6.468, 23.709], [2.034, 3.988, 21.948], [0.238, 2.296, 14.78], [7.264, 0.082, 20.162], [3.822, 0.025, 20.098], [3.637, 4.153, 18.217], [0.285, 3.658, 23.762], [0.408, 7.901, 19.915], [5.532, 7.764, 23.339], [0.282, 10.351, 22.234], [7.142, 3.334, 17.056], [7.281, 3.658, 23.764], [7.362, 5.762, 20.042], [0.282, 8.912, 23.762], [9.03, 1.264, 21.752], [3.834, 5.257, 20.044], [0.445, 6.682, 16.169], [9.839, 5.979, 17.828], [9.199, 3.494, 17.117], [8.874, 1.309, 19.545], [9.188, 6.65, 19.643], [9.032, 7.764, 23.34], [9.034, 6.515, 21.755], [3.784, 6.468, 23.711], [5.532, 2.512, 23.338], [5.53, 1.263, 21.753], [0.282, 1.218, 23.705], [9.528, 3.74, 15.041], [7.281, 8.909, 23.763], [8.714, 8.303, 18.681], [5.53, 6.511, 21.755], [9.088, 0.197, 17.882], [9.033, 2.513, 23.338], [2.032, 7.765, 23.343], [5.523, 10.442, 17.81], [0.231, 5.257, 20.113], [0.283, 5.103, 22.24], [5.534, 9.234, 21.947], [3.784, 5.102, 22.238], [7.283, 1.217, 23.71], [0.068, 9.335, 18.445], [7.283, 5.1, 22.237], [2.031, 6.515, 21.758], [2.033, 2.513, 23.335], [7.284, 10.351, 22.236], [3.782, 3.659, 23.763], [10.448, 2.602, 19.451], [3.222, 2.543, 14.569], [2.869, 4.682, 14.388], [7.066, 7.607, 15.038], [9.028, 7.909, 13.209], [7.449, 9.099, 17.082], [3.761, 7.703, 19.244], [1.475, 7.257, 14.432], [1.993, 5.362, 18.3], [6.432, 3.734, 13.817], [1.994, 2.881, 17.724], [0.044, 3.372, 11.602], [3.331, 1.59, 12.6], [1.869, 1.559, 15.948], [5.452, 8.683, 13.838], [4.997, 5.282, 14.214], [4.928, 10.388, 12.292], [2.037, 1.379, 19.508], [3.501, 8.935, 17.375], [4.381, 7.87, 15.613]]}, "structure_after_r2SCAN": {"cell_angstrom": [10.5, 10.5, 29.0], "elements": "Si O O O O Si Si O O O Si O Si O O Si Si O Si Si O O O O O O O Si O O Si O O O O O O O Si O Si Si O O Si O Si O O O O Si O O O O Si O O O Si O O Si O O Si O O Si Si Si O O O O Hf O O Hf Hf O O O O O Hf O O O O O Hf O O O Hf O O O O O O Hf O O Hf Hf Hf O O O O O Hf O O Hf Hf Hf O O Hf O O Hf O O O O Hf Hf O O Hf O Hf O Hf Hf O Hf Hf O O O Y O O Gd O O O Y O O Y Y Y O O Y Gd O", "tags": "11111010010010001101010101001101001111001001101010010010000111100101101111211121121112111212112221221111212212122111111222222121212211222212222211111111111111111111", "positions_angstrom": [[4.382, 6.353, 11.33], [7.301, 9.409, 12.188], [1.26, 8.127, 11.639], [8.008, 3.192, 10.845], [5.475, 7.3, 11.951], [1.683, 9.349, 5.959], [9.218, 6.711, 9.679], [3.358, 4.165, 8.554], [4.925, 0.256, 5.716], [8.578, 7.947, 10.47], [9.61, 0.079, 6.143], [5.833, 0.377, 8.183], [4.892, 3.261, 10.627], [0.012, 7.313, 8.835], [5.95, 8.423, 5.387], [5.747, 9.278, 8.453], [7.316, 2.229, 9.775], [4.855, 4.817, 11.022], [7.364, 8.308, 6.231], [5.41, 0.536, 16.034], [2.105, 6.207, 7.802], [8.604, 4.176, 13.059], [8.967, 1.576, 5.965], [9.595, 8.14, 15.782], [4.511, 8.769, 7.508], [5.656, 9.144, 10.03], [7.072, 8.589, 7.814], [4.584, 9.181, 5.914], [5.948, 3.02, 9.415], [1.841, 0.077, 12.357], [1.116, 0.447, 8.264], [6.474, 10.202, 15.15], [8.209, 4.13, 6.655], [3.106, 8.949, 5.236], [1.644, 7.684, 17.374], [0.862, 5.53, 12.584], [7.01, 0.836, 10.528], [5.328, 2.576, 12.025], [8.014, 2.541, 6.887], [8.266, 6.064, 8.556], [8.756, 8.768, 11.842], [0.682, 6.831, 7.43], [0.907, 7.991, 6.352], [9.867, 9.905, 11.603], [6.18, 10.131, 11.219], [1.533, 2.036, 8.249], [8.791, 7.295, 14.598], [8.243, 2.182, 8.459], [1.512, 4.992, 10.104], [2.145, 10.183, 7.271], [6.48, 2.259, 6.479], [0.971, 9.755, 11.32], [10.131, 0.107, 7.701], [10.202, 5.732, 6.774], [3.902, 0.061, 15.654], [7.892, 6.78, 6.062], [8.597, 5.654, 7.006], [3.987, 2.076, 7.289], [8.492, 9.428, 5.823], [9.336, 5.531, 10.784], [1.302, 4.32, 11.553], [2.563, 3.586, 12.175], [3.627, 6.592, 9.874], [5.31, 1.259, 6.92], [0.48, 10.253, 5.265], [3.618, 2.264, 10.054], [3.064, 2.584, 8.487], [1.246, 10.292, 9.771], [3.154, 6.414, 12.452], [2.675, 5.5, 9.122], [1.638, 6.985, 12.732], [9.109, 4.111, 11.528], [7.371, 2.129, 18.675], [7.164, 4.762, 15.657], [2.22, 8.992, 21.666], [0.338, -0.183, 19.811], [5.596, 5.975, 15.906], [1.007, 4.59, 15.698], [9.219, 8.992, 21.664], [5.678, 0.861, 19.372], [2.204, 6.548, 19.413], [3.97, 8.666, 23.478], [9.506, 5.866, 14.808], [7.932, 2.48, 15.048], [1.817, -0.204, 17.506], [2.216, 1.02, 21.464], [0.485, 3.939, 17.986], [5.615, 2.132, 16.258], [5.787, 4.63, 17.861], [5.719, 3.74, 21.664], [4.3, 2.262, 18.985], [9.22, 3.744, 21.668], [5.693, 6.166, 19.251], [3.891, 4.957, 16.237], [3.969, 0.973, 23.419], [0.468, 6.225, 23.429], [3.971, 10.105, 21.948], [6.186, 7.253, 17.621], [7.47, 6.224, 23.424], [2.221, 3.744, 21.663], [0.353, 2.198, 14.577], [7.439, -0.151, 19.875], [4.012, -0.209, 19.806], [3.808, 3.929, 17.965], [0.472, 3.414, 23.478], [0.567, 7.673, 19.693], [5.719, 7.52, 23.054], [0.468, 10.107, 21.949], [7.29, 3.178, 16.873], [7.468, 3.414, 23.48], [7.544, 5.509, 19.783], [0.469, 8.668, 23.478], [9.217, 1.02, 21.468], [4.013, 5.002, 19.787], [0.6, 6.53, 16.006], [10.027, 5.795, 17.616], [9.333, 3.368, 16.934], [9.054, 1.093, 19.298], [9.355, 6.439, 19.403], [9.219, 7.52, 23.055], [9.221, 6.271, 21.47], [3.971, 6.224, 23.426], [5.719, 2.268, 23.054], [5.717, 1.019, 21.468], [0.469, 0.974, 23.421], [9.644, 3.628, 14.879], [7.468, 8.665, 23.479], [8.882, 8.102, 18.494], [5.717, 6.267, 21.471], [9.283, -0.004, 17.65], [9.22, 2.269, 23.054], [2.218, 7.521, 23.058], [5.662, 10.313, 17.548], [0.4, 5.026, 19.856], [0.47, 4.859, 21.955], [5.72, 8.99, 21.662], [3.97, 4.858, 21.953], [7.47, 0.973, 23.425], [0.222, 9.103, 18.226], [7.47, 4.856, 21.952], [2.218, 6.271, 21.473], [2.22, 2.269, 23.05], [7.471, 10.107, 21.951], [3.969, 3.415, 23.478], [10.621, 2.372, 19.182], [3.323, 2.435, 14.442], [3.0, 4.56, 14.257], [7.205, 7.468, 14.928], [9.118, 7.83, 13.102], [7.585, 8.96, 16.927], [3.936, 7.446, 19.058], [1.567, 7.247, 14.322], [2.167, 5.116, 18.076], [6.537, 3.557, 13.698], [2.151, 2.67, 17.466], [0.031, 3.333, 11.458], [3.388, 1.492, 12.498], [1.946, 1.327, 15.7], [5.536, 8.601, 13.754], [5.147, 5.153, 14.044], [4.98, 10.342, 12.271], [2.21, 1.164, 19.239], [3.683, 8.791, 17.236], [4.534, 7.704, 15.473]]}, "run_times": ["melt and quench of 2 cells with the learned potential PET-MAD, 64 runs (164 atoms): 2,762 to 4,802 s each on 4 vCPUs (AMD EPYC, Intel Xeon).", "r²SCAN relaxation in VASP, 128 runs (164 atoms): 996 to 7,577 s each on 16 vCPUs (AMD EPYC, Intel Xeon).", "HSE06 single point in VASP, 4 runs (164 atoms): 1,537 to 2,194 s each on 16 vCPUs (AMD EPYC, Intel Xeon)."]}